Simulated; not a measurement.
{"formula": "Zn4TeSe3", "space_group": "P-43m", "property": "point defect", "of": {"defect": "F on Te's site"}, "method": {"name": "HSE06 supercell at one k-point, with the atoms relaxed from where r²SCAN+rVV10 left them after a search in PBEsol, and corrected for its size, with r²SCAN+rVV10's changes of energy in a larger supercell of 96 atoms", "program": "VASP 6.6.1, with our DFT code for the band gap and the permittivities, and pydefect 0.10.1 for the correction", "known_error": "Twenty donors' levels were 0.13 eV from measured ones on average, but the eight deeper than 0.1 eV were 0.3 off and the worst 1.2; those tests had no larger supercell and no relaxation in the hybrid."}, "notes": ["Charges from +1 to −1 were calculated, in a supercell of 48 atoms whose images lie 10.0 Å apart. There, at one mean-value k-point, away from Γ, VASP relaxed nine defect structures with PBEsol, and then, with r²SCAN+rVV10, the best at each charge that the defect held. A relaxation stops, often at its first step in the second functional, once it is predicted to gain under 4 meV more in the first or 8 meV in the second, and that gain is counted. One that runs out of steps may have up to 50 meV left. The size correction (after Kumagai and Oba) uses a static permittivity of 9.7.", "Only the nearest neighbours are listed, so longer bonds may be left out.", "The remaining notes are on the crystal's structure and ground state.", "The gap in r²SCAN+rVV10 is typically 20 to 30% too narrow, by our tests.", "With spin–orbit coupling a gap in r²SCAN+rVV10 is usually too narrow, so it needn't be nearer the real one than the gap without."], "values": {"host_band_gap_eV": 2.13, "stable_charges": [1, -1], "transition_levels": [{"charges": "+1/-1", "above_valence_band_eV": 1.8, "below_conduction_band_eV": 0.33}]}, "structure": {"cell": {"a": 5.754}, "sites": [["Zn", "4e", 0.2591, 0.2591, 0.2591], ["Te", "1a", 0, 0, 0], ["Se", "3c", 0, 0.5, 0.5]], "relaxed_in": "r²SCAN+rVV10", "starting_structure": "an ordered model of a disordered alloy, made by putting other elements into a structure from the Materials Project or the Crystallography Open Database and relaxing it with the learned potential PET-OMat"}, "ground_state": {"method": "r²SCAN+rVV10", "program": "our DFT code", "energy_above_hull_meV_per_atom": 20, "magnetic_order": "none"}, "notes_on_the_results": {"notes": ["VASP then relaxed the perfect cell and four of the defect's structures in HSE06, on the same lattice but without dispersion forces. The perfect cell's atoms hardly moved. The valence-band top is the perfect cell's highest level, moved by r²SCAN's step from its k-point to the true top, and the gap of 2.1 eV is HSE06's by our DFT code. These values leave out spin–orbit coupling, which narrows the ground state's gap by 0.17 eV.", "With r²SCAN+rVV10, VASP also relaxed the states that are stable or nearly so in a larger supercell, of 96 atoms whose images lie 14.1 Å apart, and corrected them likewise. That changed their energies by −0.01 eV at +1, −0.04 eV at 0 and −0.06 eV at −1. HSE06 wasn't run in that cell, and its energies at those charges are given the same changes.", "As the Fermi level rises through the gap, the defect's charge goes from +1 to −1. (+1/−1) lies 1.80 eV above the valence-band top and 0.33 eV below the conduction-band bottom. It takes more than one electron at once (negative U), and there the charge 0 lies 0.31 eV higher by a hydrogen-like estimate.", "Counting from the valence-band top, the study from r²SCAN+rVV10's energies, in the same gap, has (+1/−1) at 1.61 eV.", "At a charge of +1, it has 2 Zn at 2.02 Å, where Te had 4 Zn at 2.58 Å (of which 2 Zn are now 3.21 to 3.29 Å away), and lies 0.6 Å off the site. At a charge of −1, it has 2 Zn at 1.98 Å, where Te had 4 Zn at 2.58 Å (of which 2 Zn are now 2.89 to 3.00 Å away), and lies 1.1 Å off the site, and one Zn atom has moved 1.1 Å towards the defect's site.", "The defect's own relaxation in HSE06 gained 0.01 eV at +1, 0.01 eV at 0 and 0.01 eV at −1."]}, "run_times": {"this_property": ["Our DFT code, r²SCAN single point, 2 runs (8 atoms): 8 s (54 k-points) and 8 s (256 k-points) on 4 vCPUs (AMD EPYC).", "Our DFT code, r²SCAN single point with band energies, 3 runs (8 atoms): from 7 s (54 k-points, bands at 3 k-points) to 10 s (54 k-points, bands at 36 k-points) on 4 vCPUs (AMD EPYC), summing to 25 s.", "Our DFT code, HSE06 single point (8 atoms, 54 k-points): 17 s on 16 vCPUs (AMD EPYC).", "Our DFT code, r²SCAN DFPT Γ-point phonons, permittivity and Born charges with their ground state (8 atoms, 5×5×5 k-mesh, 7×7×7 k-mesh for the density and further k-points of its own for the field's response): 40 s on 16 vCPUs (AMD EPYC).", "pydefect, finite-size charge corrections, 16 runs: 2 to 5 s each on 4 vCPUs, summing to 43 s.", "Its runs, timed or not, include those on the perfect crystal, and the semilocal search for the defect's structures."]}}